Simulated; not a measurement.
{"formula": "Sr2Rh5Cu5", "space_group": "Pmmm", "property": "Bader charges", "method": {"name": "r²SCAN, with Bader's analysis of the density", "program": "our DFT code", "known_error": "In our tests on over 100 crystals, our DFT code's and VASP's mean charges of an element differed by 0.01 e in the median, and by about 0.3 e at most, in perchlorates, where our DFT code's match a calculation with all the electrons."}, "notes": ["Sites are numbered by element in the order of the structure's list, and are given only where an element's atoms differ by 0.05 e or more.", "A Bader charge is not an oxidation state: in a salt it's usually smaller, and in an alloy it also counts how the atoms share the space.", "Our own script averages the atoms' charges, and gives any maximum of the density on a bond between two like atoms of a non-metal or metalloid to those atoms.", "Electrons between the atoms, as in an electride, count as an atom's unless the density has a maximum there."], "caution": "The crystal's structure or ground state is in some doubt; see the notes after the results.", "values": {"mean_charges_e": {"Sr": 1.38, "Rh": -0.5, "Cu": -0.05}, "charges_of_unlike_sites_e": {"Rh1": -0.45, "Rh2": -0.52, "Cu1": -0.11, "Cu2": -0.01, "Cu3": -0.06}, "mean_basin_volumes_Å3": {"Sr": 16.9, "Rh": 19.1, "Cu": 13.5}}, "structure": {"cell": {"a": 4.087, "b": 5.29, "c": 9.116}, "sites": [["Sr", "1a", 0, 0, 0], ["Sr", "1g", 0, 0.5, 0.5], ["Rh", "1d", 0.5, 0, 0.5], ["Rh", "4v", 0.5, 0.2542, 0.2496], ["Cu", "1f", 0.5, 0.5, 0], ["Cu", "2q", 0, 0, 0.3326], ["Cu", "2r", 0, 0.5, 0.1656]], "relaxed_in": "r²SCAN", "starting_structure": "a calculated one from the Alexandria database"}, "ground_state": {"method": "r²SCAN", "program": "our DFT code", "energy_above_hull_meV_per_atom": 18, "magnetic_order": "antiferromagnetic"}, "notes_on_the_results": {"notes": ["The remaining notes are on the crystal's structure and ground state.", "DFT often gives a metal weak moments that the real one lacks, so this one's may not be real.", "The ground state leaves out spin–orbit coupling, which is strong on Rh, and can change or remove the moments, and with them the order and any gap."]}, "run_times": {"this_property": ["Our DFT code, r²SCAN single point with Bader charges (24 atoms, 224 k-points, spin-polarised): 97 s on 16 vCPUs (AMD EPYC)."]}}